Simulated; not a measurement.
{"formula": "Ba5Se4S", "space_group": "Immm", "property": "dielectric response", "method": {"name": "r²SCAN perturbation theory for the field, and r²SCAN+rVV10 finite displacements for the vibrations, at 0 K", "program": "dft", "known_error": "In our tests against measurements, in r²SCAN, electronic permittivities of main-group and closed-shell compounds were typically 4% too high (65 crystals), and static ones under 20 were 4% off (85, mostly measured at room temperature)."}, "notes": ["The indices and the reflectance, at normal incidence, hold well below the gap and above the vibrations, and the polarisability is by Clausius and Mossotti's relation. A single permittivity is a mean over directions, and the single index and the reflectance follow from the mean electronic permittivity. The principal indices are listed lowest first, and the birefringence is their spread.", "Tensors have x along a and y in the plane of a and b, and a Born tensor is that of the atom at its site's listed position, with a row for each direction of the field. An element's sites are numbered in the structure's order.", "The listed frequencies are harmonic, at Γ and transverse, with each degenerate set given once. Stability away from Γ wasn't calculated.", "The remaining notes are on the crystal's structure and ground state.", "The gap in r²SCAN+rVV10 is typically 20 to 30% too narrow, by our tests."], "structure": {"cell": {"a": 4.64, "b": 6.57, "c": 23.216}, "sites": [["Ba", "2a", 0, 0, 0], ["Ba", "4i", 0, 0, 0.2007], ["Ba", "4i", 0, 0, 0.4036], ["Se", "4j", 0.5, 0, 0.0996], ["Se", "4j", 0.5, 0, 0.3016], ["S", "2d", 0.5, 0, 0.5]], "relaxed_in": "r²SCAN+rVV10", "starting_structure": "a calculated one from the Alexandria database"}, "values": {"static_permittivity": 12.2, "electronic_permittivity": 4.72, "ionic_permittivity": 7.48, "refractive_index": 2.17, "principal_refractive_indices": [2.172, 2.172, 2.173], "birefringence": 0.001, "reflectance_below_the_gap": 0.137, "electronic_polarisability_Å3_per_formula_unit": 46.8, "static_permittivity_tensor": [[12.1, 0, 0], [0, 12.4, 0], [0, 0, 12.1]], "electronic_permittivity_tensor": [[4.72, 0, 0], [0, 4.72, 0], [0, 0, 4.72]], "born_charges_e": [{"site": "Ba1", "mean": 2.55, "tensor": [[2.58, 0, 0], [0, 2.47, 0], [0, 0, 2.62]]}, {"site": "Ba2", "mean": 2.53, "tensor": [[2.52, 0, 0], [0, 2.55, 0], [0, 0, 2.51]]}, {"site": "Ba3", "mean": 2.55, "tensor": [[2.55, 0, 0], [0, 2.56, 0], [0, 0, 2.55]]}, {"site": "Se1", "mean": -2.53, "tensor": [[-2.52, 0, 0], [0, -2.51, 0], [0, 0, -2.55]]}, {"site": "Se2", "mean": -2.52, "tensor": [[-2.51, 0, 0], [0, -2.56, 0], [0, 0, -2.49]]}, {"site": "S", "mean": -2.63, "tensor": [[-2.66, 0, 0], [0, -2.57, 0], [0, 0, -2.65]]}], "infrared_active_frequencies_cm-1": [51, 66, 70, 80, 86, 96, 108, 116, 117, 118, 125, 135, 142, 158, 198], "permittivity_that_each_adds": [0.03, 0.05, 0.0, 0.07, 0.29, 0.07, 1.16, 2.1, 0.8, 1.87, 0.08, 0.05, 0.3, 0.45, 0.15], "other_optical_frequencies_cm-1": [51, 62, 67, 79, 85, 94, 108, 114, 122, 125, 127, 153], "highest_polar_longitudinal_frequency_cm-1": 218}, "ground_state": {"method": "r²SCAN+rVV10", "program": "dft", "energy_above_hull_meV_per_atom": 4, "magnetic_order": "none"}, "notes_on_the_results": {"notes": ["Of the 7.48 that the ions add to the mean permittivity, 2.10 comes from the vibration at 116 cm⁻¹ (kinetic energy 57% Se and 40% Ba), 1.87 from that at 118 cm⁻¹ (60% Se and 39% Ba) and 1.16 from that at 108 cm⁻¹ (75% Se and 25% Ba). The lowest vibration that adds 0.1 or more is at 86 cm⁻¹ (80% Ba and 20% Se), and adds 0.29. The polar vibrations' mean frequency, weighted by what each adds and taken over inverse squares, is 116 cm⁻¹.", "The lowest optical vibration's kinetic energy is 64% Ba and 36% Se, and the highest one's 80% S and 11% Ba.", "The structure's symmetry forbids piezoelectricity."]}, "run_times": {"this_property": ["r²SCAN+rVV10 finite-difference Γ-point phonons with their ground state (10 atoms, 40 k-points): 32 s on 16 vCPUs (AMD EPYC).", "r²SCAN DFPT permittivity and Born charges with their ground state (10 atoms, 40 k-points, further k-points of its own for the field's response): 21 s on 16 vCPUs (AMD EPYC).", "Together these used 14 vCPU-minutes."]}}